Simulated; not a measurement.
{"formula": "Sr2PdAg3", "space_group": "Pmm2", "property": "relaxed structure and formation energy", "method": {"name": "r²SCAN", "program": "dft", "known_error": "On alloys and other crystals with few anions or none in our tests, it missed measured formation enthalpies by 0.05 eV per atom and volumes by 1.5% on average. Its competing phases and elements may have used any of our builds. Put on one zero, their energies agreed within 0.13 meV per atom in nine of ten, but about one magnetic run in fifty ended in another state."}, "notes": ["A learned potential took the relaxation's first steps, and DFT finished it. No distortion of lower symmetry was looked for, except any that an order of spins or orbitals brings, so the crystal may be unstable against one.", "The hull is built from a list of measured and predicted phases of these elements, in the same method. Most of those were relaxed by a learned potential and then loosely by DFT, which in a few left the potential's cell as it was.", "In our tests the cohesive energies of 22 transition metals missed by 0.4 eV per atom on average, and a compound carries its elements' errors in proportion.", "The states at the Fermi level are averaged over about 0.1 eV.", "A label such as Sr1 counts that element's sites, in the structure's order.", "The formation energy is relative to fcc Sr (ferromagnetic in r²SCAN, unlike the real metal; the moments lower that metal by about 8 meV per Sr atom), fcc Pd (ferromagnetic in r²SCAN, unlike the real metal; the moments lower that metal by about 10 meV per Pd atom) and fcc Ag.", "Our list of phases has no other structure of this formula, so none was compared."], "structure": {"cell": {"a": 4.072, "b": 4.677, "c": 8.127}, "sites": [["Sr", "1a", 0, 0, 0], ["Sr", "1b", 0, 0.5, 0.4684], ["Pd", "1c", 0.5, 0, 0.3149], ["Ag", "1c", 0.5, 0, 0.6457], ["Ag", "1d", 0.5, 0.5, 0.1506], ["Ag", "1d", 0.5, 0.5, 0.816]], "relaxed_in": "r²SCAN", "before_relaxation": {"source": "a calculated one from the Alexandria database", "space_group": "Pmm2", "cell": {"a": 4.087, "b": 4.738, "c": 8.217}, "sites": [["Sr", "1a", 0, 0, 0], ["Sr", "1b", 0, 0.5, 0.4657], ["Pd", "1c", 0.5, 0, 0.3127], ["Ag", "1c", 0.5, 0, 0.6437], ["Ag", "1d", 0.5, 0.5, 0.1493], ["Ag", "1d", 0.5, 0.5, 0.8142]]}}, "values": {"formation_energy_eV_per_atom": -0.348, "energy_above_hull_meV_per_atom": 33, "cohesive_energy_eV_per_atom": 3.06, "band_gap_eV": 0.0, "states_at_fermi_level_per_eV_per_atom": 0.36, "unenhanced_sommerfeld_coefficient_mJ_per_K2_per_mol_of_atoms": 0.85, "density_g_per_cm3": 6.49, "volume_Å3_per_atom": 25.8, "magnetic_order": "none", "dimensions_of_bonding": 3, "is_polar": true, "nearest_neighbours_Å": {"Pd–Ag": 2.69, "Ag–Ag": 2.72, "Sr–Pd": 3.27, "Sr–Ag": 3.29}, "neighbours": {"Sr1": "2 Pd at 3.27 Å and 10 Ag (4 at 3.33, 4 at 3.44 and 2 at 3.53 Å)", "Sr2": "8 Ag (2 at 3.29, 4 at 3.42 and 2 at 3.48 Å) and 4 Pd at 3.34 Å", "Pd": "3 Ag at 2.69 Å and 6 Sr (2 at 3.27 and 4 at 3.34 Å)", "Ag1": "1 Pd at 2.69 Å, 2 Ag at 2.72 Å and 6 Sr (4 at 3.42 and 2 at 3.53 Å)", "Ag2": "2 Pd at 2.69 Å, 1 Ag at 2.72 Å and 6 Sr (2 at 3.29 and 4 at 3.33 Å)", "Ag3": "3 Ag at 2.72 Å and 6 Sr (4 at 3.44 and 2 at 3.48 Å)"}, "lowest_mixture_of_other_formulas": [{"formula": "SrAg2", "space_group": "Imma", "share_of_atoms": 0.75, "formation_energy_eV_per_atom": -0.287, "structure_is_from": "the Materials Project"}, {"formula": "SrPd2", "space_group": "Fd-3m", "share_of_atoms": 0.25, "formation_energy_eV_per_atom": -0.661, "structure_is_from": "the Materials Project"}], "energy_above_that_mixture_meV_per_atom": 33}, "notes_on_the_results": {"notes": ["No lower state came from starting with parallel spins."]}, "run_times": {"relaxation_and_ground_state": ["The learned potential PET-MAD, first guess at the structure, which DFT may not use (6 atoms): 11 s on 4 vCPUs (AMD EPYC).", "r²SCAN single point, 5 runs (6 atoms): from 13 s (216 k-points, light settings) to 29 s (576 k-points) on 4 vCPUs (AMD EPYC), summing to 93 s.", "r²SCAN relaxation (6 atoms, 252 k-points, 4 steps): 25 s on 4 vCPUs (AMD EPYC).", "r²SCAN relaxation (6 atoms, 576 k-points, 4 steps): 14 s on 16 vCPUs (AMD EPYC).", "r²SCAN single point with band energies (6 atoms, 280 k-points, bands at 250 k-points): 11 s on 16 vCPUs (AMD EPYC).", "Together these used 15 vCPU-minutes."]}}